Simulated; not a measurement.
{"formula": "Cs4Y3NpTe8", "space_group": "R-3m", "property": "orbital make-up of the electronic states", "method": {"name": "r²SCAN+rVV10, with Löwdin's projections of the states", "program": "our DFT code", "known_error": "In our tests on 61 crystals, our DFT code and VASP agreed within 0.05 eV on a centre and 1 point on a share nine times in ten, but another choice of orbitals often changes a share by 10 to 60% of itself, and typically moves a centre by 0.1 eV, or by 0.3 for an early metal's d and 0.7 for a metal's p."}, "notes": ["Our DFT code projects the states on free atoms' orbitals, made orthogonal by Löwdin's method, and our own script averages over energy, so counts and shares are approximate.", "A shell's centre is the mean energy of the middle 80% of its filled states, over all its element's atoms, and its marks are the means around their 10% and 90% points. Its count includes its share of the bonds, so a formally empty shell has one too.", "Energies are from the valence-band top, and states are counted down to −12 eV, or −17 for Cs 5p, Y 4d, Np 6d, Te 5s and Te 5p. A shell may have gaps between its marks, so its centre is a mean and needn't be a level. Weight in a distant band can pull a mark far out, and the centre too.", "In reality the 5f states of Np are much changed by spin–orbit coupling and by correlation, which are left out, so their figures are only a rough guide.", "The shares of the highest filled and the lowest empty state are means over any states that are degenerate with them. Those within 0.3 eV can differ, since a flatter band nearby can outweigh that state.", "The rest of the states lies in shells that aren't named, such as most elements' outer s, or in no orbital, as between the atoms. Most metals' empty p shells aren't projected on, so their neighbours' counts and shares take in part of that weight.", "The empty d shell of Cs isn't projected on, so the other atoms' shares take in part of that weight.", "The d shells of Y and Np are wide enough to take in part of the neighbours' states, so their weight in the filled states can be too high.", "These states are calculated without spin–orbit coupling, which would split Cs 5p and Te 5p, and could mix or swap the make-up of the band edges.", "The remaining notes are on the crystal's structure and ground state.", "A partly filled 5f shell has several states in r²SCAN, and a calculation can end in one that is up to 0.1 eV per atom above the lowest, with another gap and another ranking of the magnetic orders.", "The ground state's moments on neptunium are the spins alone, without the orbital moments that spin–orbit coupling brings. The real moments on neptunium, and their order, may be quite different, or they may vanish.", "The ground state's two gaps alone don't show whether spin–orbit coupling has inverted the bands.", "With moments on an open 5f shell, the gap in r²SCAN+rVV10 was typically one to two thirds of HSE06's in our tests, both without spin–orbit coupling, which may narrow them.", "With spin–orbit coupling a gap in r²SCAN+rVV10 is usually too narrow, unless the bands are inverted, so it needn't be nearer the real one than the gap without.", "r²SCAN+rVV10 can choose the wrong magnetic order, or give one to a crystal that really has none."], "caution": "The crystal's structure or ground state is in some doubt; see the notes after the results.", "structure": {"cell": {"a": 9.103, "c": 26.387}, "sites": [["Cs", "3a", 0, 0, 0], ["Cs", "9e", 0.5, 0, 0], ["Y", "9d", 0.5, 0, 0.5], ["Np", "3b", 0, 0, 0.5], ["Te", "6c", 0, 0, 0.2304], ["Te", "18h", 0.1643, 0.8357, 0.1025]], "relaxed_in": "r²SCAN+rVV10", "starting_structure": "a calculated one from the Alexandria database"}, "values": {"filled_shells": {"Cs 5p": {"electrons_per_atom": 6.0, "centre_eV": -9.24, "lower_mark_eV": -9.7, "upper_mark_eV": -9.0}, "Y 4d": {"electrons_per_atom": 1.8, "centre_eV": null, "lower_mark_eV": null, "upper_mark_eV": -1.7}, "Np 6d": {"electrons_per_atom": 2.0, "centre_eV": null, "lower_mark_eV": null, "upper_mark_eV": -1.7}, "Np 5f": {"electrons_per_atom": 4.2, "centre_eV": -0.56, "lower_mark_eV": -1.6, "upper_mark_eV": -0.3}, "Te 5s": {"electrons_per_atom": 1.7, "centre_eV": -10.72, "lower_mark_eV": -11.1, "upper_mark_eV": -9.7}, "Te 5p": {"electrons_per_atom": 4.8, "centre_eV": -2.18, "lower_mark_eV": -3.3, "upper_mark_eV": -1.3}}, "shares_within_0.3_eV_of_the_valence_band_top_percent": {"Np 5f": 70, "Te 5p": 25, "Y 4d": 3, "the rest": 2}, "shares_within_0.3_eV_of_the_conduction_band_bottom_percent": {"Y 4d": 52, "Np 6d": 16, "Te 5p": 6, "Np 5f": 3, "the rest": 23}, "shares_of_the_highest_filled_state_percent": {"Np 5f": 55, "Te 5p": 44, "the rest": 1}, "shares_of_the_lowest_empty_state_percent": {"Y 4d": 49, "Np 6d": 22, "Te 5p": 4, "the rest": 25}, "other_spins_edge_below_the_valence_band_top_eV": 0.64, "other_spins_edge_above_the_conduction_band_bottom_eV": 0.09, "top_and_bottom_have_opposite_spins": false}, "ground_state": {"method": "r²SCAN+rVV10", "program": "our DFT code", "energy_above_hull_meV_per_atom": 0, "magnetic_order": "ferromagnetic", "kind_of_order_is_decided_in_this_method": false}, "notes_on_the_results": {"notes": ["Part of Y 4d lies far down, among the s bands, which pull its lower mark down to −9.0 eV, and can pull its centre too, which comes out at −2.83 eV, so neither is given as a value.", "Part of Np 6d lies far down, among the s bands, which pull its lower mark down to −10.7 eV, and can pull its centre too, which comes out at −3.36 eV, so neither is given as a value.", "The highest energy at which Cs 5p holds most of the states is −8.85 eV, and the next band begins 4.95 eV above that.", "The remaining notes are on the crystal's structure and ground state.", "The magnetic order is undecided, since the orders that were compared may have ended in different structures or states.", "Its orbitals stay ordered only under a strain of 1.5%, more than they cause, so that was kept, and its energy is a little above its minimum.", "A distortion to a lower symmetry strains the crystal by up to 1.1%, which is averaged out in the structure that is given."]}, "run_times": {"this_property": ["Our DFT code, r²SCAN+rVV10 single point with density of states (16 atoms, 4×4×4 k-mesh, 448-point k-mesh for the density of states, spin-polarised): 8.6 min on 16 vCPUs (Intel Xeon)."]}}